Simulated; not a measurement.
{"formula": "Rh5Cu", "space_group": "Cm", "property": "Bader charges", "method": {"name": "r²SCAN, with Bader's analysis of the density", "program": "our DFT code", "known_error": "In our tests on over 100 crystals, our DFT code's and VASP's mean charges of an element differed by 0.01 e in the median, and by about 0.3 e at most, in perchlorates, where our DFT code's match a calculation with all the electrons."}, "notes": ["Sites are numbered by element in the order of the structure's list, and are given only where an element's atoms differ by 0.05 e or more.", "A Bader charge is not an oxidation state: in a salt it's usually smaller, and in an alloy it also counts how the atoms share the space.", "Our own script averages the atoms' charges, and gives any maximum of the density on a bond between two like atoms of a non-metal or metalloid to those atoms.", "Electrons between the atoms, as in an electride, count as an atom's unless the density has a maximum there."], "caution": "The crystal's structure or ground state is in some doubt; see the notes after the results.", "values": {"mean_charges_e": {"Rh": -0.05, "Cu": 0.24}, "charges_of_unlike_sites_e": {"Rh1": -0.05, "Rh2": -0.02, "Rh3": -0.05, "Rh4": -0.08, "Rh5": -0.04}, "mean_basin_volumes_Å3": {"Rh": 14.1, "Cu": 10.7}}, "structure": {"cell": {"a": 9.768, "b": 2.695, "c": 6.374, "beta": 104.89}, "sites": [["Rh", "2a", 0, 0, 0], ["Rh", "2a", 0.0537, 0, 0.6074], ["Rh", "2a", 0.3306, 0, 0.6631], ["Rh", "2a", 0.6643, 0, 0.3314], ["Rh", "2a", 0.7221, 0, 0.9462], ["Cu", "2a", 0.3873, 0, 0.2778]], "relaxed_in": "r²SCAN", "starting_structure": "a calculated one from the Alexandria database"}, "ground_state": {"method": "r²SCAN", "program": "our DFT code", "energy_above_hull_meV_per_atom": 65, "magnetic_order": "ferromagnetic", "kind_of_order_is_decided_in_this_method": false}, "notes_on_the_results": {"notes": ["The remaining notes are on the crystal's structure and ground state.", "The magnetic order is undecided, since the lowest states are too close to rank with confidence. DFT often gives a metal weak moments that the real one lacks, so this one's may not be real.", "The ground state leaves out spin–orbit coupling, which is strong on Rh, and can change or remove the moments, and with them the order and any gap."]}, "run_times": {"this_property": ["Our DFT code, r²SCAN single point with Bader charges (6 atoms, 1,152 k-points, spin-polarised): 2.0 min on 16 vCPUs (Intel Xeon)."]}}